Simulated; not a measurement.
{"formula": "Sr5Ga2Sb", "space_group": "I4/mcm", "property": "plasma frequency and Fermi velocity", "method": {"name": "r²SCAN", "program": "The DFT code and BoltzTraP2 26.3.1", "known_error": "In our tests on 28 metals, its plasma frequencies missed the measured ones by 13% in the median and were mostly too high, most of all in the magnets Fe and FeSn, at 1.7 and 2.6 times the measured."}, "notes": ["BoltzTraP2 interpolated the bands from 301 irreducible k-points. The sums over the Fermi surface are at 300 K, without spin–orbit coupling. The plasma frequency is Drude's, unscreened. All electrons are taken to have one mean free path λ, which isn't calculated. Correlations that make electrons heavier are left out.", "These are the figures of the magnetic order that is given, and can change much with that order."], "caution": "The crystal's structure or ground state is in some doubt; see the notes after the results.", "values": {"plasma_frequency_eV": 1.72, "rms_fermi_velocity_1e5_m_per_s": 3.22, "resistivity_times_mean_free_path_1e-16_ohm_m2": 58.6, "lowest_plasma_frequency_eV": 1.47, "highest_plasma_frequency_eV": 1.83, "resistivity_times_mean_free_path_along_best_axis_1e-16_ohm_m2": 50.6, "resistivity_times_mean_free_path_along_worst_axis_1e-16_ohm_m2": 85.6, "spin_polarisation_of_current_percent": 8}, "structure": {"cell": {"a": 8.505, "c": 15.508}, "sites": [["Sr", "4c", 0, 0, 0], ["Sr", "16l", 0.1751, 0.6751, 0.1405], ["Ga", "8h", 0.3926, 0.8926, 0], ["Sb", "4a", 0, 0, 0.25]], "relaxed_in": "r²SCAN", "starting_structure": "a calculated one from the Alexandria database"}, "ground_state": {"method": "r²SCAN", "program": "dft", "energy_above_hull_meV_per_atom": 3, "magnetic_order": "ferromagnetic", "kind_of_order_is_decided_in_this_method": false}, "notes_on_the_results": {"notes": ["The plasma frequency is 1.83 eV in the ab plane and 1.47 along c, with a root mean square of 1.72.", "The resistivity times λ is 50.6 × 10⁻¹⁶ Ω m² in the ab plane and 85.6 along c, with a harmonic mean of 58.6.", "The mean plasma frequency is 1.26 eV for the majority spin and 1.17 eV for the minority spin, which add in squares. In these sums the two spins have 0.28 and 0.11 states per eV and atom, with root-mean-square velocities of 2.78 and 4.15 × 10⁵ m/s. With one relaxation time, the current's spin polarisation is 8%, in favour of the majority spin.", "The remaining notes are on the crystal's structure and ground state.", "The magnetic order is undecided, since the lowest states are too close to rank with confidence. DFT often gives a metal weak moments that the real one lacks, so this one's may not be real."]}, "run_times": {"this_property": ["r²SCAN single point with band energies, 7 runs (16 atoms, 200 k-points, spin-polarised): from 28 s (bands at 20 k-points) to 2.1 min (bands at 320 k-points) on 16 vCPUs (AMD EPYC), summing to 8.7 min.", "BoltzTraP2, band interpolation and Boltzmann transport, 4 runs (16 atoms): from 4 s (14 bands, 20 irreducible k-points) to 5 s (15 bands, 301 irreducible k-points) on 4 vCPUs (AMD EPYC), summing to 17 s.", "Together these used 2.3 vCPU-hours."]}}